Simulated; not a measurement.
{"material": "amorphous SiO₂/largely crystalline HfO₂ with an oxide layer of 75% Ti and 25% Tb", "family": "dipole layers between amorphous silica and largely crystalline hafnia", "design": {"dopant": "Tb", "codopant": "Ti", "share": 75}, "added_cations_1e14_per_cm2": {"Tb": 1.81, "Ti": 5.44}, "method": "Learned potentials made this structure. NEP89 quenched the two films, and PET-MAD relaxed them, and then, with every mass set to 25 u, melted the middle of the stack at 5000 K, held it at 3200 K for 4.5 ps, cooled it to 1400 K in 9 ps and then to 100 K, and relaxed it. r²SCAN in our DFT code at 500 eV (PAW, Γ point, dipole correction) then relaxed it for up to 12 steps, towards 0.12 eV/Å. Atoms tagged 0 stayed where the potentials put them, and those tagged 2 moved as one body. The undoped stacks' and crystalline oxides' values were calculated beforehand in our DFT code, with the same PAW files. A threshold shift is the vacuum step of a blank, which is the same stack with a layer of HfO₂, less this stack's. The learned potential is poor for open 4f shells, so it melted Y in place of Tb, and only the DFT relaxation tells the two apart. There Tb is trivalent, with its 4f electrons held in the core, so their levels are left out of the gap.", "check_against_measurements": "This method missed its check: for six elements, differences between mean shifts were 0.32 V off, where 0.25 was allowed and predicting no change gives 0.44. That supports a large change's direction, and not its size. The other quantities are unchecked. No measured shift was compared for Tb. Measured with Ti alone, in other stacks: about +0.25 V for 1 nm of its oxide (Maeng et al., Applied Physics Letters 96, 082905, 2010).", "limits": "There is no silicon channel, gate metal or fixed charge, and the layer was put at the interface by hand. The potentials have no explicit long-range electrostatics. PET-MAD's energies favour large dipoles more than r²SCAN's do, so it probably exaggerates differences between layers. The slab's free faces can set its gap. The melt's height is fixed by an assumed volume for each oxide, which the added thickness mostly repeats.", "note": "This is one small glass. Its step scatters from glass to glass by 0.6 to 1.2 V, depending on the layer, so only the mean of many is a prediction. A state's shares are as our DFT code divides it among the atoms, and another division would give other shares.", "caution": "Some of these results are doubtful; see the notes after them.", "zero_of_the_shifts": "The blank only adds HfO₂ to HfO₂, which should shift nothing, yet its vacuum step lies 0.26 ± 0.05 V from that of the stack with no layer, for an unknown cause. So the zero of these shifts is unsure by about that much, and those from the blank were mostly more negative than the measured ones. This layer's mean shift is negative from the blank and positive from the stack with no layer, so the calculation doesn't show which way it moves a threshold.", "threshold_shift_of_all_cells_V": {"mean": -0.127, "standard_error": 0.06, "cells": 128, "mean_from_the_stack_with_no_layer": 0.138}, "r2SCAN": {"vacuum_step_hafnia_less_silica_eV": -1.378, "slab_gap_eV": 3.295, "highest_filled_state_shares": {"Si": 0.04, "O": 0.94, "Hf": 0.0, "Ti": 0.0, "Tb": 0.02}, "lowest_empty_state_shares": {"Si": 0.0, "O": 0.21, "Hf": 0.03, "Ti": 0.76, "Tb": 0.0}, "threshold_shift_V": -0.249, "largest_force_left_eV_per_angstrom": 0.463, "dopants": {"Tb": {"effective_coordination_number": 5.65, "oxygen_bond_angstrom": 2.29, "share_of_its_oxygens_on_Si": 0.6, "share_of_its_oxygens_on_Hf": 0.6}, "Ti": {"effective_coordination_number": 4.32, "oxygen_bond_angstrom": 1.865, "share_of_its_oxygens_on_Si": 0.36, "share_of_its_oxygens_on_Hf": 0.64}}, "Si_O_Si_bridges": 40, "oxygens_on_one_Si": 17, "O_O_bonds": 0}, "structure_from_the_learned_potentials": {"cell_angstrom": [10.5, 10.5, 29.0], "elements": "Si Si O O Si O O Si O Si Si Si O O O O Si Si O O O O Si O O O O O Si O Si O O O O O Si O Si O Si O O O O O O O O O Si O Si Si Si Si O Si O O O O O Si Si O O O O O O Si O O O O O O Hf O O O O O Hf O O Hf O Hf O O Hf O O O Hf Hf O Hf Hf O O Hf O O O O Hf Hf O Hf Hf Hf O O O O Hf O O O O O O O Hf O Hf Hf O O Hf O O O O Hf Hf Hf O Hf O O Ti O O O Ti Ti O O O O O O O O Tb O Ti O Ti Tb O O Ti", "tags": "10011110111001011101001010100101101010011100011111101000111000010011101011221221211222222111112112122221121222212121111222111111212221212121112211111111111111111111111", "positions_angstrom": [[1.508, 6.167, 12.428], [10.06, 7.42, 6.306], [2.42, 7.739, 7.444], [3.68, 8.171, 9.826], [6.68, 0.86, 18.21], [0.864, 3.359, 9.64], [4.733, 8.508, 12.317], [6.4, 3.985, 6.852], [7.062, 2.203, 13.158], [2.336, 1.429, 12.094], [6.667, 3.455, 12.213], [7.18, 6.887, 6.0], [9.618, 8.591, 7.358], [2.74, 2.981, 11.824], [2.889, 2.609, 8.369], [0.59, 9.287, 9.728], [10.354, 3.902, 10.752], [7.644, 4.451, 9.644], [6.654, 5.325, 5.91], [0.383, 5.023, 11.928], [2.307, 5.9, 5.649], [6.117, 7.909, 5.269], [3.755, 4.211, 11.571], [0.992, 3.598, 6.843], [4.155, 4.318, 10.004], [8.722, 7.001, 5.44], [9.101, 7.555, 10.543], [6.251, 1.048, 8.416], [8.091, 9.01, 7.723], [5.126, 3.975, 12.403], [3.432, 8.661, 8.295], [2.014, 0.732, 10.666], [9.888, 9.5, 12.119], [0.709, 1.144, 8.29], [6.952, 3.34, 10.606], [4.889, 4.062, 7.422], [7.537, 7.217, 10.887], [2.571, 5.163, 8.123], [4.986, 8.916, 5.894], [1.051, 7.501, 11.653], [1.513, 0.052, 9.26], [5.045, 9.028, 17.376], [0.806, 8.001, 5.402], [0.138, 6.085, 7.067], [6.625, 2.439, 6.271], [4.783, 2.081, 14.81], [7.523, 0.831, 10.906], [6.296, 8.043, 10.295], [9.234, 4.571, 9.843], [7.102, 5.826, 10.223], [4.921, 8.737, 10.727], [2.778, 10.134, 8.287], [10.385, 8.498, 11.002], [1.266, 2.675, 8.178], [3.678, 4.028, 8.489], [6.469, 0.862, 6.792], [5.22, 10.262, 10.288], [4.033, 0.69, 14.43], [7.677, 4.62, 12.8], [7.447, 4.266, 8.052], [7.717, 10.283, 6.736], [4.834, 8.659, 7.5], [3.55, 8.438, 5.208], [6.707, 0.204, 9.728], [1.484, 5.181, 6.897], [7.299, 7.582, 7.486], [9.704, 2.953, 11.884], [7.809, 9.604, 9.165], [6.38, 0.75, 16.546], [5.354, 0.035, 5.867], [3.593, 0.725, 12.877], [2.321, 7.546, 5.83], [0.696, 9.292, 14.744], [6.117, 7.366, 15.215], [3.692, 4.351, 23.741], [6.138, 7.846, 23.789], [5.24, 0.808, 19.057], [6.457, 6.094, 21.977], [7.574, 0.846, 22.257], [1.251, 4.576, 16.696], [3.736, 6.09, 21.781], [7.544, 9.903, 18.125], [0.68, 7.148, 16.609], [8.991, 9.593, 21.78], [7.575, 4.345, 22.263], [8.945, 7.846, 23.738], [3.691, 0.846, 23.732], [2.326, 7.843, 22.259], [6.132, 0.841, 23.782], [1.22, 0.687, 18.602], [9.382, 3.414, 14.731], [7.82, 4.337, 20.195], [8.871, 9.683, 19.683], [7.943, 5.944, 17.719], [8.939, 0.848, 23.733], [2.552, 7.916, 20.111], [10.175, 7.705, 15.07], [10.239, 6.093, 23.366], [8.163, 7.816, 20.066], [2.326, 4.345, 22.263], [4.991, 9.592, 23.36], [6.456, 2.596, 21.975], [1.211, 9.594, 21.979], [4.116, 9.475, 19.557], [6.491, 4.234, 15.746], [6.136, 4.341, 23.792], [0.267, 6.26, 19.224], [8.985, 2.599, 21.781], [4.988, 6.092, 23.368], [2.322, 0.846, 22.261], [3.736, 2.602, 21.782], [8.8, 5.95, 19.502], [7.577, 7.843, 22.262], [3.841, 2.729, 19.5], [1.207, 6.093, 21.972], [9.142, 0.802, 14.665], [2.607, 9.548, 18.002], [5.082, 7.771, 19.754], [8.763, 2.594, 19.662], [8.943, 4.351, 23.738], [3.739, 9.591, 21.776], [1.206, 2.594, 21.971], [2.494, 4.444, 20.112], [2.761, 6.091, 18.063], [10.133, 1.033, 19.725], [0.1, 9.231, 18.781], [6.75, 9.259, 16.165], [3.595, 4.868, 15.338], [10.238, 9.593, 23.368], [4.045, 6.051, 19.733], [0.888, 7.842, 23.788], [0.882, 0.846, 23.79], [4.988, 2.594, 23.367], [2.783, 0.742, 20.075], [0.886, 4.342, 23.789], [5.006, 4.36, 19.696], [3.695, 7.844, 23.731], [1.372, 7.699, 18.462], [10.237, 2.594, 23.365], [7.518, 6.027, 15.841], [1.084, 1.384, 13.121], [0.592, 0.693, 14.981], [6.462, 9.592, 21.969], [8.985, 6.096, 21.78], [9.369, 4.439, 13.381], [3.106, 7.628, 15.865], [4.374, 3.011, 17.514], [7.645, 0.82, 20.166], [4.732, 3.568, 15.905], [6.126, 8.274, 13.514], [10.056, 3.913, 18.9], [4.799, 9.775, 14.843], [1.267, 6.303, 14.064], [0.434, 1.084, 16.892], [1.982, 2.635, 18.547], [2.776, 0.452, 15.463], [7.151, 9.585, 14.133], [7.58, 2.228, 18.068], [8.92, 0.879, 12.422], [8.47, 8.088, 16.073], [3.579, 9.236, 16.295], [9.075, 6.023, 14.526], [2.229, 5.896, 15.896], [7.59, 2.169, 15.294], [7.31, 7.345, 12.506], [2.966, 5.566, 12.06], [1.278, 4.409, 18.516]]}, "structure_after_r2SCAN": {"cell_angstrom": [10.5, 10.5, 29.0], "elements": "Si Si O O Si O O Si O Si Si Si O O O O Si Si O O O O Si O O O O O Si O Si O O O O O Si O Si O Si O O O O O O O O O Si O Si Si Si Si O Si O O O O O Si Si O O O O O O Si O O O O O O Hf O O O O O Hf O O Hf O Hf O O Hf O O O Hf Hf O Hf Hf O O Hf O O O O Hf Hf O Hf Hf Hf O O O O Hf O O O O O O O Hf O Hf Hf O O Hf O O O O Hf Hf Hf O Hf O O Ti O O O Ti Ti O O O O O O O O Tb O Ti O Ti Tb O O Ti", "tags": "10011110111001011101001010100101101010011100011111101000111000010011101011221221211222222111112112122221121222212121111222111111212221212121112211111111111111111111111", "positions_angstrom": [[1.667, 6.224, 12.173], [10.06, 7.42, 6.306], [2.42, 7.739, 7.444], [3.666, 8.192, 9.823], [7.038, 1.135, 18.037], [0.887, 3.351, 9.622], [4.647, 8.557, 12.302], [6.4, 3.985, 6.852], [7.219, 2.247, 13.136], [2.408, 1.535, 12.01], [6.809, 3.491, 12.193], [7.18, 6.887, 6.0], [9.618, 8.591, 7.358], [2.774, 3.11, 11.818], [2.889, 2.609, 8.369], [0.463, 9.515, 9.902], [10.386, 3.908, 10.717], [7.703, 4.471, 9.624], [6.654, 5.325, 5.91], [0.531, 5.025, 11.842], [2.307, 5.9, 5.649], [6.117, 7.909, 5.269], [3.887, 4.245, 11.518], [0.992, 3.598, 6.843], [4.267, 4.282, 9.954], [8.722, 7.001, 5.44], [9.058, 7.66, 10.593], [6.251, 1.048, 8.416], [8.091, 9.01, 7.723], [5.259, 4.024, 12.348], [3.432, 8.661, 8.295], [2.152, 0.823, 10.587], [10.106, 9.107, 12.504], [0.709, 1.144, 8.29], [7.069, 3.337, 10.588], [4.889, 4.062, 7.422], [7.508, 7.22, 10.904], [2.571, 5.163, 8.123], [4.986, 8.916, 5.894], [1.177, 7.418, 11.212], [1.53, 0.104, 9.272], [5.282, 9.385, 17.142], [0.806, 8.001, 5.402], [0.138, 6.085, 7.067], [6.625, 2.439, 6.271], [4.953, 2.422, 14.595], [7.619, 0.81, 10.864], [6.256, 8.031, 10.323], [9.294, 4.64, 9.812], [7.134, 5.838, 10.203], [4.892, 8.765, 10.724], [2.778, 10.134, 8.287], [10.425, 8.456, 11.044], [1.266, 2.675, 8.178], [3.678, 4.028, 8.489], [6.469, 0.862, 6.792], [5.25, 10.283, 10.313], [4.218, 1.028, 14.267], [7.808, 4.663, 12.773], [7.447, 4.266, 8.052], [7.717, 10.283, 6.736], [4.834, 8.659, 7.5], [3.55, 8.438, 5.208], [6.725, 0.21, 9.724], [1.484, 5.181, 6.897], [7.299, 7.582, 7.486], [9.739, 2.978, 11.847], [7.776, 9.571, 9.162], [6.58, 1.056, 16.366], [5.354, 0.035, 5.867], [3.723, 0.914, 12.74], [2.321, 7.546, 5.83], [0.92, 9.632, 15.066], [6.243, 7.73, 15.12], [4.033, 4.601, 23.349], [6.478, 8.095, 23.396], [5.548, 1.164, 18.799], [6.798, 6.344, 21.584], [7.915, 1.096, 21.864], [1.589, 4.675, 16.278], [4.077, 6.34, 21.388], [7.864, 10.154, 17.779], [0.788, 7.22, 16.186], [9.332, 9.843, 21.388], [7.915, 4.595, 21.87], [9.286, 8.096, 23.345], [4.032, 1.096, 23.34], [2.666, 8.093, 21.866], [6.473, 1.091, 23.389], [1.528, 0.972, 18.34], [9.756, 3.513, 14.62], [8.198, 4.57, 19.806], [9.236, 9.902, 19.293], [8.319, 6.218, 17.357], [9.28, 1.098, 23.341], [2.88, 8.168, 19.646], [10.393, 8.067, 14.601], [10.58, 6.343, 22.973], [8.516, 8.066, 19.688], [2.666, 4.595, 21.87], [5.331, 9.841, 22.968], [6.797, 2.846, 21.582], [1.552, 9.844, 21.586], [4.411, 9.692, 19.208], [6.723, 4.621, 15.455], [6.477, 4.591, 23.4], [0.626, 6.612, 18.815], [9.325, 2.849, 21.388], [5.329, 6.342, 22.976], [2.663, 1.096, 21.869], [4.076, 2.852, 21.39], [9.205, 6.206, 19.13], [7.918, 8.093, 21.87], [4.233, 2.986, 19.142], [1.547, 6.343, 21.579], [9.209, 0.885, 14.734], [2.868, 9.911, 17.716], [5.407, 7.998, 19.4], [9.187, 2.874, 19.282], [9.284, 4.601, 23.346], [4.079, 9.841, 21.384], [1.546, 2.844, 21.579], [2.821, 4.714, 19.752], [2.982, 6.215, 17.677], [10.475, 1.242, 19.516], [0.408, 9.501, 18.326], [7.02, 9.638, 15.864], [3.873, 5.332, 14.92], [10.579, 9.843, 22.975], [4.333, 6.309, 19.345], [1.228, 8.091, 23.396], [1.222, 1.096, 23.398], [5.328, 2.844, 22.975], [3.093, 0.998, 19.756], [1.227, 4.592, 23.396], [5.341, 4.644, 19.398], [4.036, 8.094, 23.338], [1.694, 7.987, 17.876], [10.577, 2.844, 22.973], [7.78, 6.399, 15.53], [1.124, 1.382, 12.982], [0.695, 1.03, 14.957], [6.802, 9.842, 21.576], [9.326, 6.346, 21.388], [9.55, 4.551, 13.282], [3.149, 7.968, 15.89], [4.66, 3.488, 17.177], [7.946, 1.085, 19.72], [4.949, 4.01, 15.545], [6.148, 8.465, 13.386], [10.439, 4.232, 18.586], [5.024, 10.122, 14.647], [1.489, 6.624, 13.742], [0.564, 1.627, 16.794], [2.366, 2.884, 18.228], [2.979, 0.809, 15.316], [7.295, 9.797, 13.722], [7.958, 2.496, 17.71], [8.902, 0.769, 12.508], [8.687, 8.382, 15.625], [3.799, 9.574, 16.078], [9.337, 6.203, 14.252], [2.369, 6.126, 15.569], [7.822, 2.558, 15.314], [7.259, 7.308, 12.519], [3.137, 5.652, 11.876], [1.675, 4.657, 18.138]]}, "notes_on_the_results": {"known_limit": "Where our DFT code holds a lanthanide's 4f shell in the core, it uses pslibrary's PAW files with an added f projector. That projector was set by agreement with VASP, so a repeat in VASP isn't wholly independent. "}, "run_times": ["melt and quench of 2 cells with the learned potential PET-MAD, 64 runs (167 atoms): 2,082 to 5,155 s each on 4 vCPUs (AMD EPYC, Intel Xeon).", "r²SCAN relaxation in our DFT code, 128 runs (167 atoms): 120 to 1,335 s each on 16 vCPUs (AMD EPYC, Intel Xeon).", "HSE06 single point in our DFT code, 4 runs (167 atoms): 457 to 1,070 s each on 16 vCPUs (AMD EPYC, Intel Xeon)."]}